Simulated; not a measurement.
{"formula": "C8H14CaN4O8S2", "space_group": "P-1", "property": "band gap", "method": {"name": "HSE06, without phonons or spin–orbit coupling, but for the values that name the coupling", "program": "dft", "known_error": "In our tests on crystals of molecules or rare-gas atoms, HSE06's gap was 2 to 4.6 eV narrower than our G₀W₀'s and 3.8 narrower than one measured band gap, though 0.3 above one edge of absorption."}, "notes": ["HSE06's band edges were sought on its k-mesh, at points where the ground state's bands lie at or near their edges, and where its own levels pointed to a narrower gap. So a place that symmetry doesn't fix is usually taken from those bands, and is only rough.", "Coordinates of k are in the reciprocal axes of the conventional cell."], "values": {"band_gap_eV": 4.12, "gap_type": "indirect", "valence_top_at": "near k = (−0.33, 0.37, 0.36)", "conduction_bottom_at": "zone-boundary point k = (0, 0, 0.5)", "least_direct_gap_eV": 4.17, "least_direct_gap_at": "near k = (0, 0.33, 0.5)", "band_gap_with_spin_orbit_eV": 4.12}, "structure": {"cell": {"a": 8.229, "b": 8.974, "c": 10.433, "alpha": 77.25, "beta": 85.99, "gamma": 71.57}, "sites": [["Ca", "2i", 0.0485, 0.2425, 0.2915], ["C", "2i", 0.2603, 0.444, 0.9917], ["C", "2i", 0.315, 0.5001, 0.8651], ["C", "2i", 0.3628, 0.3061, 0.0733], ["C", "2i", 0.3578, 0.1703, 0.6885], ["C", "2i", 0.3885, 0.9151, 0.4415], ["C", "2i", 0.4025, 0.3453, 0.4845], ["C", "2i", 0.4137, 0.7126, 0.0937], ["C", "2i", 0.4434, 0.7711, 0.5336], ["O", "2i", 0.0353, 0.1767, 0.0851], ["O", "2i", 0.0353, 0.514, 0.288], ["O", "2i", 0.067, 0.9753, 0.6544], ["O", "2i", 0.0713, 0.7225, 0.4967], ["O", "2i", 0.2304, 0.614, 0.7792], ["O", "2i", 0.252, 0.0299, 0.4459], ["O", "2i", 0.3243, 0.2375, 0.1852], ["O", "2i", 0.3413, 0.4808, 0.4093], ["N", "2i", 0.3078, 0.308, 0.597], ["N", "2i", 0.4742, 0.7646, 0.9747], ["N", "2i", 0.4821, 0.4191, 0.8303], ["N", "2i", 0.4934, 0.9373, 0.3335], ["H", "2i", -0.016, 0.6155, 0.227], ["H", "2i", 0.0605, 0.8079, 0.9717], ["H", "2i", 0.0539, 0.819, 0.4272], ["H", "2i", 0.1191, 1.0004, 0.7247], ["H", "2i", 0.1142, 0.0712, 0.0786], ["H", "2i", 0.1404, 0.5232, 0.3193], ["H", "2i", 0.1438, 0.9868, 0.577], ["H", "2i", 0.1331, 0.5036, 0.0232], ["H", "2i", 0.1757, 0.6447, 0.4732], ["H", "2i", 0.1919, 0.3886, 0.6107], ["H", "2i", 0.3654, 0.7456, 0.6183], ["H", "2i", 0.3999, 0.8714, 0.9203], ["H", "2i", 0.4492, 0.0457, 0.2672], ["H", "2i", 0.471, 0.5382, 0.2598], ["S", "2i", 0.2171, 0.8061, 0.1471], ["S", "2i", 0.2415, 0.1371, 0.826]], "relaxed_in": "r²SCAN+rVV10", "starting_structure": "a measured one from the Crystallography Open Database"}, "ground_state": {"method": "r²SCAN+rVV10", "program": "dft", "energy_above_hull_meV_per_atom": 95, "band_gap_eV": 3.34, "magnetic_order": "none"}, "notes_on_the_results": {"notes": ["Spin–orbit coupling doesn't change the gap in r²SCAN on this structure, and so is taken not to change HSE06's.", "The remaining notes are on the crystal's structure and ground state.", "Its volume ends 5% smaller than in the measured structure from which it began. The calculation leaves out thermal and zero-point expansion."]}, "run_times": {"this_property": ["HSE06 single point with band energies (74 atoms, 8 k-points, bands at 6 k-points): 36 s on 32 vCPUs (Intel Xeon).", "r²SCAN single point, 2 runs (74 atoms): 25 s (18 k-points) and 36 s (60 k-points) on 16 vCPUs (Intel Xeon).", "r²SCAN single point with band energies, 3 runs (74 atoms, 18 k-points): from 20 s (bands at 15 k-points) to 57 s (bands at 37 k-points) on 16 vCPUs (Intel Xeon), summing to 2.1 min.", "r²SCAN+SOC single point with band energies (74 atoms, 18 k-points, with a search for the band edges over many further k-points): 54 s on 16 vCPUs (Intel Xeon).", "Together these used 83 vCPU-minutes.", "Of these, the runs added for a study of the band edges with spin–orbit coupling (methods run: r²SCAN, r²SCAN+SOC) used 64 vCPU-minutes.", "A calculation may also rest on runs that weren't added for it."]}}